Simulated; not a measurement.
{"fragment": "MoOCl4", "formula": "MoOCl4", "face": "hexagonal MoSi₂(10-11)", "about": "Part of a network of reactions for the thermal atomic layer deposition of MoSi2 on itself. The slab was cut from the crystal at rev-vdW-DF2's lattice (a = 4.612, c = 6.600 Å), and is 6.8 Å thick, with its lowest 45% of atoms held and Si outermost. In rev-vdW-DF2 it had the lowest surface energy, by only 0.7%, of 24 endings of 6 low-index faces that aren't polar, each in its smallest cell, at chemical potentials midway between those of the film's equilibria with its two neighbouring solids. In rev-vdW-DF2's tests of this slab with Cl, CO and an adatom, a finer k-mesh than the energies' moved an energy of adsorption by up to 0.02 eV (1.5%), a wider cell (where the site was the same) by 0.02 eV (1.3%), and more held layers by 0.03 eV (2.0%), where the percentages are of those energies' mean size. The solid MoSi2 of a cycle's reactions is the usual form, against which this one's static energy is +0.028 eV an atom in rev-vdW-DF2. The film is taken to be this form of the crystal, though it may grow in another, or be amorphous.", "method": "Plane-wave PAW DFT. rev-vdW-DF2 made the structures and vibrations, from starts that learned potentials proposed, and r²SCAN+rVV10, optB88-vdW and RPBE are single points on those structures. optB88-vdW is close kin to rev-vdW-DF2, so their agreement shows little, and RPBE has no dispersion, so it binds large fragments too weakly. A star marks what is adsorbed. Each fragment is alone in its cell on a clean face, where a film that grows is crowded and rough. Energies are electronic, with no zero-point energy unless they say so. The slab is Mo18Si42, with its lowest 27 atoms held, in a cell of 1.07 nm² by 22.5 Å, with a dipole correction. Its k-mesh is 2×2 shifted for structures and 3×3 for energies, which are extrapolated from a Gaussian smearing of 0.2 eV. Each energy had a search for lower electronic states. rev-vdW-DF2's also tested for a magnet, and the other methods have spin only where it found one. Free molecules and solids were relaxed in rev-vdW-DF2 too, in cells and meshes of their own, and each method has one cutoff for them and the slab. Atoms count as bonded within 1.22 times the sum of their covalent radii plus 0.1 Å, and hollows of different stacking aren't told apart. Wavenumbers are with the slab held still, so by the reduced mass the stretch of a bond to one of its atoms is too low, by up to about half where that atom is much the lighter.", "search": "The learned potential PET-MAD relaxed 112 starts, which were made by bringing the free molecule down onto the face, and as that could put its centre on the slab, 72 more that were docked. It then tried 96 changes to the lowest. Another learned potential relaxed 144 more starts. DFT relaxed 5 of the proposed structures.", "known_errors": ["Against 9 binding energies of H, O and small molecules on Ru, Rh and Ir, derived from measurements, the mean absolute error was 0.33 eV (29% of the mean size) in rev-vdW-DF2, 0.49 (43%) in r²SCAN+rVV10, 0.33 (29%) in optB88-vdW and 0.29 (25%) in RPBE. In rev-vdW-DF2, all of them were too strong. RPBE's error is mostly that of NH₃ and two alkanes, which it binds too weakly or not at all. In rev-vdW-DF2, 7 differences between them of over 0.2 eV (0.61 on average) were 25% off, and 100% had the right sign. So rev-vdW-DF2 missed our pass mark (0.2 eV and 25%, with differences under 50% off and 85% right in sign). Trends between faces are barely tested. No measured case had a halogen, a precursor or a large ligand, or was on Mo or a compound.", "In all 26 whole reactions that were checked against tabulated enthalpies (of metal halides, carbonyls and RuO₄), all four methods put the way from the gaseous precursor to the film too far uphill, by a mean 1.6 to 1.9 eV a molecule (47% to 57% of the mean size). Their spread doesn't show this error, and how it's shared among the steps is unknown.", "A random 75 early fragments were searched again, about three times as hard and from another seed. In rev-vdW-DF2 that found a state over 0.1 eV lower (3% of a mean formation energy) in 6 of them, by at most 0.8 eV. The larger ones among them had had about 50 to 65 starts on PET-MAD, where later ones have 112."], "first_starts_that_became_something_else_on_PET-MAD": {"MoOCl2* + 2 Cl*": 14, "MoOCl3* + Cl*": 6, "MoOCl* + 3 Cl*": 1}, "adsorption_energy_eV": {"reaction": "MoOCl4(g) → MoOCl4*", "rev-vdW-DF2": -3.26, "r²SCAN+rVV10": -3.83, "optB88-vdW": -3.27, "RPBE": -1.38, "range": "2.45 eV, 83% of their mean size (0.57 eV without RPBE)", "signs": "agree"}, "formation_energy_eV": {"reaction": "Mo(solid) + 4 HCl(g) + H2O(g) → MoOCl4* + 3 H2(g)", "rev-vdW-DF2": -4.05, "r²SCAN+rVV10": -4.52, "optB88-vdW": -4.42, "RPBE": -2.06, "range": "2.46 eV, 65% of their mean size (0.47 eV without RPBE)", "signs": "agree"}, "desorption": {"about": "Whole, by detailed balance with an ideal gas, assuming that every collision sticks with no barrier, on 15 sites a nm². It may react sooner. The adsorbate's atoms vibrate harmonically on a rigid slab, with imaginary modes and those under 50 cm⁻¹ raised to that, which understates the entropy of what is loosely bound.", "°C": [200, 300, 400], "rev-vdW-DF2_zero_point_change_on_adsorbing_eV": 0.02, "free_energy_of_adsorption_at_10_Pa_eV": {"rev-vdW-DF2": [-1.81, -1.52, -1.24], "r²SCAN+rVV10": [-2.39, -2.1, -1.82], "optB88-vdW": [-1.83, -1.54, -1.25], "RPBE": [0.06, 0.35, 0.63]}, "log10_rate_constant_per_s": {"rev-vdW-DF2": [-15.6, -9.7, -5.6], "r²SCAN+rVV10": [-21.8, -14.8, -10.0], "optB88-vdW": [-15.7, -9.8, -5.7], "RPBE": [4.3, 6.7, 8.4], "range": [26.1, 21.5, 18.4], "range_without_RPBE": [6.2, 5.1, 4.4]}}, "in_rev-vdW-DF2": {"bonded": "Mo to 2 Mo and 2 Si; Cl to 1 Si (×3); O to 1 Mo and 1 Si", "bonds_to_the_slab_Å": {"Mo1–Si(s)": [2.52, 2.73], "Mo1–Mo(s)": [2.97, 3.16], "Cl3–Si(s)": [2.2], "Cl4–Si(s)": [2.18], "Cl5–Si(s)": [2.33], "O6–Si(s)": [1.72], "O6–Mo(s)": [2.13]}, "own_bonds_Å": {"Mo1–Cl2": 2.36, "Mo1–Cl3": 2.56, "Mo1–Cl4": 2.64, "Mo1–Cl5": 2.51, "Mo1–O6": 2.05}, "bader_charge_e": -2.42, "bader_charges_e": {"Mo1": 1.3, "Cl2": -0.49, "Cl3": -0.66, "Cl4": -0.66, "Cl5": -0.57, "O6": -1.34}, "work_function_eV": {"clean": 5.07, "with_it": 5.54}, "d_band_centre_of_the_bonded_atoms_when_clean_eV": -0.19, "moment_of_the_cell_μB": 0.86, "largest_move_of_a_slab_atom_Å": 0.49, "wavenumbers_cm-1": "68 77 84 106 134 141 144 160 176 184 207 275 282 289 309 337 418 588", "poses_and_their_eV_above_it_on_the_structures_mesh": [["Mo to 2 Mo and 2 Si; Cl to 1 Si (×3); O to 1 Mo and 1 Si", 0.0], ["Mo to 2 Mo and 2 Si; Cl to 1 Mo and 1 Si; Cl to 1 Si (×2); O to 1 Mo and 1 Si", 0.19], ["Mo to 4 Si; Cl to 1 Si (×2); Cl to 1 Mo and 1 Si; O to 2 Si", 0.2], ["Mo to 1 Mo and 3 Si; Cl to 1 Mo; Cl to 1 Si (×2); O to 2 Si", 0.5], ["Mo to 1 Mo and 3 Si; Cl to 1 Si (×2); Cl to 1 Mo and 1 Si; O to 2 Si", 0.55]], "structure_Å": "Mo1 0.00 0.00 1.15; Cl2 -0.71 0.15 3.40; Cl3 -1.34 -2.14 1.56; Cl4 2.00 -1.52 1.99; Cl5 1.48 1.86 1.95; O6 -1.84 0.69 0.56; Mo(s) 0.32 -1.24 -1.73; Mo(s) -0.96 1.65 -1.13; Si(s) 1.52 1.37 -0.32; Si(s) 2.16 -1.06 -0.13; Si(s) -1.75 -2.46 -0.58; Si(s) -3.42 0.17 0.11"}, "run_times": ["a search for a fragment's poses with the learned potential PET-MAD (66 atoms): 892 s on 16 vCPUs (Intel Xeon).", "relaxations with a learned potential, and not DFT (66 atoms): 17 s on one shared H100.", "rev-vdW-DF2 relaxation of a slab, 6 runs (60 to 66 atoms): 35 to 136 s each on 16 vCPUs (AMD EPYC, Intel Xeon).", "rev-vdW-DF2 single point on a slab, with a search for lower electronic states, 3 runs (60 to 66 atoms): 17 to 470 s each on 16 vCPUs (AMD EPYC, Intel Xeon).", "r²SCAN+rVV10 single point on a slab, with a search for lower electronic states, 2 runs (60 to 66 atoms): 61 to 296 s each on 16 vCPUs (AMD EPYC, Intel Xeon).", "optB88-vdW single point on a slab, with a search for lower electronic states, 2 runs (60 to 66 atoms): 101 to 677 s each on 16 vCPUs (Intel Xeon).", "RPBE single point on a slab, with a search for lower electronic states, 2 runs (60 to 66 atoms): 34 to 95 s each on 16 vCPUs (AMD EPYC, Intel Xeon).", "rev-vdW-DF2 force constants of an adsorbate by finite differences in the DFT code (66 atoms): 541 s on 16 vCPUs (AMD EPYC)."]}